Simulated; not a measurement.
{"formula": "Ni5PdSe12", "space_group": "C2/m", "property": "electric field gradients and quadrupole couplings", "method": {"name": "r²SCAN+rVV10", "program": "our DFT code", "known_error": "In our tests on 74 crystals, 83 quadrupole couplings of various elements lay typically 10% from the measured ones, and within 25% four times in five, though small ones can be far off."}, "notes": ["The gradients are for atoms at rest. Vzz is the tensor's principal value of largest size. A coupling is the size of eQVzz/h, for the isotope's tabulated quadrupole moment Q (Stone, IAEA, INDC(NDS)-0833, 2021). A site's number counts its element's sites in the structure's order."], "caution": "Some of these results are doubtful; see the notes after them.", "structure": {"cell": {"a": 6.153, "b": 10.658, "c": 10.637, "beta": 101.05}, "sites": [["Ni", "2a", 0, 0, 0], ["Ni", "4g", 0, 0.3331, 0], ["Ni", "4h", 0, 0.1667, 0.5], ["Pd", "2d", 0, 0.5, 0.5], ["Se", "4i", 0.1108, 0, 0.3785], ["Se", "4i", 0.2954, 0, 0.8839], ["Se", "8j", 0.134, 0.3256, 0.3783], ["Se", "8j", 0.2059, 0.1664, 0.1174]], "relaxed_in": "r²SCAN+rVV10", "starting_structure": "a calculated one from the Alexandria database"}, "values": {"sites": {"Ni1": {"Vzz_1e21_V_per_m2": 0.85, "asymmetry": 0.43, "Vzz_axis": "along c", "isotope": "61Ni", "quadrupole_coupling_size_MHz": 3.34, "highest_NQR_line_MHz": 1.72}, "Ni2": {"Vzz_1e21_V_per_m2": 0.81, "asymmetry": 0.28, "Vzz_axis": "at 57° to its shortest bond (to Se)", "isotope": "61Ni", "quadrupole_coupling_size_MHz": 3.17, "highest_NQR_line_MHz": 1.6}, "Ni3": {"Vzz_1e21_V_per_m2": 1.76, "asymmetry": 0.0, "Vzz_axis": "at 57° to its shortest bond (to Se)", "isotope": "61Ni", "quadrupole_coupling_size_MHz": 6.89, "highest_NQR_line_MHz": 3.44}, "Pd": {"Vzz_1e21_V_per_m2": null}, "Se1": {"Vzz_1e21_V_per_m2": -3.24, "asymmetry": 1.0}, "Se2": {"Vzz_1e21_V_per_m2": 4.75, "asymmetry": 0.03}, "Se3": {"Vzz_1e21_V_per_m2": 3.4, "asymmetry": 0.99}, "Se4": {"Vzz_1e21_V_per_m2": 5.19, "asymmetry": 0.04}}}, "ground_state": {"method": "r²SCAN+rVV10", "program": "our DFT code", "energy_above_hull_meV_per_atom": 16, "magnetic_order": "none"}, "notes_on_the_results": {"notes": ["In 10²¹ V/m², Vzz comes out as +2.82 (asymmetry 0.01) at Pd. That isn't given as a value, since it's what is left of large parts that cancel, on which our codes have disagreed.", "By Löwdin's projections, Ni1's d orbitals hold 8.67 electrons, and dxy + dx²−y² − (dxz + dyz)/2 − dz² is −0.03, with z along the axis of Vzz; Ni2's d orbitals hold 8.67 electrons, and dxy + dx²−y² − (dxz + dyz)/2 − dz² is −0.03, with z along the axis of Vzz; Ni3's d orbitals hold 8.66 electrons, and dxy + dx²−y² − (dxz + dyz)/2 − dz² is 0.00, with z along the axis of Vzz. These counts move charge from anions to cations, so they compare only between sites with like neighbours, and to about 0.03 electron. A positive imbalance makes Vzz more positive, but uneven p orbitals, which aren't counted, often outweigh it.", "The gradient at Ni1, Ni2 and Ni3 is less sure than the known error says. In our repeats of gradients over 0.3 × 10²¹ V/m² that passed our other checks, our DFT code's and VASP's sizes differed by over a quarter at 17 of 48 sites of Ni and 12 of 44 of Ir, against 4% of all others.", "At Se1, Se2, Se3 and Se4, a coarser mesh of k-points may change the gradient by up to a quarter, or by 0.04 × 10²¹ V/m² where it is small.", "Where the asymmetry is near 1, Vzz's sign and axis say little."]}, "run_times": {"this_property": ["Our DFT code, r²SCAN+rVV10 single point with electric field gradients, 2 runs (18 atoms): 45 s (320 k-points) and 84 s (540 k-points) on 16 vCPUs (Intel Xeon).", "Our DFT code, r²SCAN+rVV10 single point (18 atoms, 320 k-points): 93 s on 16 vCPUs (Intel Xeon).", "Together these used 59 vCPU-minutes."]}}